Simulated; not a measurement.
{"series": "The ions of MoCl2Brₙ, in the gas", "what_changes": "the number of Br ligands, n", "about": "These values are gathered from the members' own records, and the series may have further members that aren't given here. A pair of members is compared in the methods that have both. The methods disagree on it if two put it in opposite orders, each by more than any stated margin, and it's otherwise too close to tell if one is within that margin. Signs are counted likewise. A percentage is null where the mean size is within the margin. Agreement between methods doesn't show that they're right.", "quantities": [{"quantity": "the vertical ionisation energy, in eV", "methods_and_checks": ["Single points in PySCF, in a triple-zeta basis with diffuse functions (quadruple zeta for CCSD(T)), on ωB97X-D3(BJ) structures, with a shared spin–orbit shift and, unless the value is vertical, zero-point energy. A member may never have been made. The check that follows covers only the members that are marked as within it. On 24 measured vertical ionisation energies of transition metals' compounds (d⁰ and d¹⁰ halides and oxides, metallocenes and two carbonyls), ωB97M-V is off by a mean of 0.22 eV (2.3%), which passes the limit of 5% that was set beforehand, as do its trends."], "members": [{"member": "MoCl2", "ωB97M-V": 8.88, "PBE0-D3(BJ)": 8.83, "r²SCAN-D4": 8.67, "B2GP-PLYP-D3(BJ)": 8.73, "CCSD(T)": 8.78}, {"member": "MoCl2Br", "ωB97M-V": 9.21, "PBE0-D3(BJ)": 9.04, "r²SCAN-D4": 8.77, "B2GP-PLYP-D3(BJ)": 8.86, "CCSD(T)": 8.99}, {"member": "MoCl2Br2", "ωB97M-V": 8.92, "PBE0-D3(BJ)": 8.7, "r²SCAN-D4": 8.44, "B2GP-PLYP-D3(BJ)": 8.37, "CCSD(T)": 8.6}, {"member": "MoCl2Br3", "note": "ωB97M-V is 0.42 eV from CCSD(T) for this value, so the main value is unsure. CCSD(T) is unsure, since its triples move it by 0.60 eV for this value.", "ωB97M-V": 9.33, "PBE0-D3(BJ)": 8.97, "r²SCAN-D4": 8.62, "B2GP-PLYP-D3(BJ)": 8.55, "CCSD(T)": 8.91}], "agreement": {"margin": 0.05, "all methods": {"on_each_member's_sign": {"agree": 4, "disagree": 0}, "on_each_pair's_order": {"agree": 3, "disagree": 2, "too_close_to_tell": 1}}, "PBE0-D3(BJ) against ωB97M-V": {"on_each_member's_sign": {"agree": 4, "disagree": 0}, "on_each_pair's_order": {"agree": 4, "disagree": 1, "too_close_to_tell": 1}, "mean_difference": -0.2, "mean_absolute_difference_as_percent_of_the_mean_size": 2.2, "mean_absolute_difference_in_changes_between_members_as_percent_of_their_mean_size": 59.8}, "r²SCAN-D4 against ωB97M-V": {"on_each_member's_sign": {"agree": 4, "disagree": 0}, "on_each_pair's_order": {"agree": 3, "disagree": 1, "too_close_to_tell": 2}, "mean_difference": -0.46, "mean_absolute_difference_as_percent_of_the_mean_size": 5.1, "mean_absolute_difference_in_changes_between_members_as_percent_of_their_mean_size": 93.9}, "B2GP-PLYP-D3(BJ) against ωB97M-V": {"on_each_member's_sign": {"agree": 4, "disagree": 0}, "on_each_pair's_order": {"agree": 3, "disagree": 2, "too_close_to_tell": 1}, "mean_difference": -0.458, "mean_absolute_difference_as_percent_of_the_mean_size": 5.0, "mean_absolute_difference_in_changes_between_members_as_percent_of_their_mean_size": 127.4}, "CCSD(T) against ωB97M-V": {"on_each_member's_sign": {"agree": 4, "disagree": 0}, "on_each_pair's_order": {"agree": 4, "disagree": 1, "too_close_to_tell": 1}, "mean_difference": -0.265, "mean_absolute_difference_as_percent_of_the_mean_size": 2.9, "mean_absolute_difference_in_changes_between_members_as_percent_of_their_mean_size": 64.6}}}, {"quantity": "the adiabatic ionisation energy, in eV", "methods_and_checks": ["Single points in PySCF, in a triple-zeta basis with diffuse functions (quadruple zeta for CCSD(T)), on ωB97X-D3(BJ) structures, with a shared spin–orbit shift and, unless the value is vertical, zero-point energy. A member may never have been made. Each ion has the lowest form that any start reached. Other isomers weren't searched for, and may lie lower. The check that follows covers only the members that are marked as within it. On 23 measured adiabatic ionisation energies of transition metals' compounds (small oxides, carbonyls, Cp compounds and three monofluorides), ωB97M-V is off by a mean of 0.22 eV (2.9%), which passes the limit of 5% that was set beforehand, as do its trends."], "members": [{"member": "MoCl2", "ωB97M-V": 8.69, "PBE0-D3(BJ)": 8.64, "r²SCAN-D4": 8.52, "B2GP-PLYP-D3(BJ)": 8.56, "CCSD(T)": 8.62}, {"member": "MoCl2Br", "ωB97M-V": 9.0, "PBE0-D3(BJ)": 8.85, "r²SCAN-D4": 8.65, "B2GP-PLYP-D3(BJ)": 8.71, "CCSD(T)": 8.86}, {"member": "MoCl2Br2", "ωB97M-V": 8.78, "PBE0-D3(BJ)": 8.58, "r²SCAN-D4": 8.4, "B2GP-PLYP-D3(BJ)": 8.33, "CCSD(T)": 8.57}, {"member": "MoCl2Br3", "note": "The triplet of MoCl2Br3⁺ lies too close to its singlet to be sure of its spin.", "ωB97M-V": 9.23, "PBE0-D3(BJ)": 8.89, "r²SCAN-D4": 8.61, "B2GP-PLYP-D3(BJ)": 8.54, "CCSD(T)": 8.89}], "agreement": {"margin": 0.05, "all methods": {"on_each_member's_sign": {"agree": 4, "disagree": 0}, "on_each_pair's_order": {"agree": 3, "disagree": 2, "too_close_to_tell": 1}}, "PBE0-D3(BJ) against ωB97M-V": {"on_each_member's_sign": {"agree": 4, "disagree": 0}, "on_each_pair's_order": {"agree": 4, "disagree": 1, "too_close_to_tell": 1}, "mean_difference": -0.185, "mean_absolute_difference_as_percent_of_the_mean_size": 2.1, "mean_absolute_difference_in_changes_between_members_as_percent_of_their_mean_size": 50.0}, "r²SCAN-D4 against ωB97M-V": {"on_each_member's_sign": {"agree": 4, "disagree": 0}, "on_each_pair's_order": {"agree": 4, "disagree": 1, "too_close_to_tell": 1}, "mean_difference": -0.38, "mean_absolute_difference_as_percent_of_the_mean_size": 4.3, "mean_absolute_difference_in_changes_between_members_as_percent_of_their_mean_size": 75.0}, "B2GP-PLYP-D3(BJ) against ωB97M-V": {"on_each_member's_sign": {"agree": 4, "disagree": 0}, "on_each_pair's_order": {"agree": 3, "disagree": 2, "too_close_to_tell": 1}, "mean_difference": -0.39, "mean_absolute_difference_as_percent_of_the_mean_size": 4.4, "mean_absolute_difference_in_changes_between_members_as_percent_of_their_mean_size": 100.0}, "CCSD(T) against ωB97M-V": {"on_each_member's_sign": {"agree": 4, "disagree": 0}, "on_each_pair's_order": {"agree": 4, "disagree": 0, "too_close_to_tell": 2}, "mean_difference": -0.19, "mean_absolute_difference_as_percent_of_the_mean_size": 2.1, "mean_absolute_difference_in_changes_between_members_as_percent_of_their_mean_size": 47.8}}}, {"quantity": "the adiabatic electron affinity, in eV", "methods_and_checks": ["Single points in PySCF, in a triple-zeta basis with diffuse functions (quadruple zeta for CCSD(T)), on ωB97X-D3(BJ) structures, with a shared spin–orbit shift and, unless the value is vertical, zero-point energy. A member may never have been made. Each ion has the lowest form that any start reached. Other isomers weren't searched for, and may lie lower. The check that follows covers only the members that are marked as within it. On 36 measured adiabatic electron affinities of transition metals' compounds (mostly oxides and carbonyls, with only two halides), ωB97M-V is off by a mean of 0.20 eV (9.8%), which passes the limit of 12% that was set beforehand, as do its trends."], "members": [{"member": "MoCl2", "ωB97M-V": 2.35, "PBE0-D3(BJ)": 2.38, "r²SCAN-D4": 2.34, "B2GP-PLYP-D3(BJ)": 2.36, "CCSD(T)": 2.45}, {"member": "MoCl2Br", "ωB97M-V": 2.62, "PBE0-D3(BJ)": 2.48, "r²SCAN-D4": 2.39, "B2GP-PLYP-D3(BJ)": 2.47, "CCSD(T)": 2.58}, {"member": "MoCl2Br2", "ωB97M-V": 3.01, "PBE0-D3(BJ)": 2.77, "r²SCAN-D4": 2.59, "B2GP-PLYP-D3(BJ)": 2.68, "CCSD(T)": 2.89}, {"member": "MoCl2Br3", "ωB97M-V": 4.46, "PBE0-D3(BJ)": 4.15, "r²SCAN-D4": 3.97, "B2GP-PLYP-D3(BJ)": 3.95, "CCSD(T)": 4.23}], "agreement": {"margin": 0.05, "all methods": {"on_each_member's_sign": {"agree": 4, "disagree": 0}, "on_each_pair's_order": {"agree": 5, "disagree": 0, "too_close_to_tell": 1}}, "PBE0-D3(BJ) against ωB97M-V": {"on_each_member's_sign": {"agree": 4, "disagree": 0}, "on_each_pair's_order": {"agree": 6, "disagree": 0}, "mean_difference": -0.165, "mean_absolute_difference_as_percent_of_the_mean_size": 5.8, "mean_absolute_difference_in_changes_between_members_as_percent_of_their_mean_size": 16.7}, "r²SCAN-D4 against ωB97M-V": {"on_each_member's_sign": {"agree": 4, "disagree": 0}, "on_each_pair's_order": {"agree": 5, "disagree": 0, "too_close_to_tell": 1}, "mean_difference": -0.287, "mean_absolute_difference_as_percent_of_the_mean_size": 9.2, "mean_absolute_difference_in_changes_between_members_as_percent_of_their_mean_size": 24.3}, "B2GP-PLYP-D3(BJ) against ωB97M-V": {"on_each_member's_sign": {"agree": 4, "disagree": 0}, "on_each_pair's_order": {"agree": 6, "disagree": 0}, "mean_difference": -0.245, "mean_absolute_difference_as_percent_of_the_mean_size": 8.0, "mean_absolute_difference_in_changes_between_members_as_percent_of_their_mean_size": 25.9}, "CCSD(T) against ωB97M-V": {"on_each_member's_sign": {"agree": 4, "disagree": 0}, "on_each_pair's_order": {"agree": 6, "disagree": 0}, "mean_difference": -0.0725, "mean_absolute_difference_as_percent_of_the_mean_size": 3.9, "mean_absolute_difference_in_changes_between_members_as_percent_of_their_mean_size": 15.9}}}, {"quantity": "the peak of the total cross section for ionisation by electrons, in Å²", "methods_and_checks": ["The binary-encounter-Bethe (BEB) model, on PySCF's Hartree–Fock orbitals with its threshold moved to DFT's ionisation energy, or on G₀W₀'s levels from ωB97X-D3(BJ). Both have core potentials beyond Ne. On 1 measured peak cross section of a transition metal's compound, BEB on Hartree–Fock's levels is off by 0.30 Å² (2.0%), but that is too few to judge."], "members": [{"member": "MoCl2", "BEB on Hartree–Fock's levels": 11.1, "BEB on G₀W₀'s levels": 12.7}, {"member": "MoCl2Br", "BEB on Hartree–Fock's levels": 13.8, "BEB on G₀W₀'s levels": 16.1}, {"member": "MoCl2Br2", "BEB on Hartree–Fock's levels": 17.4, "BEB on G₀W₀'s levels": 20.1}, {"member": "MoCl2Br3", "BEB on Hartree–Fock's levels": 21.0, "BEB on G₀W₀'s levels": 24.8}], "agreement": {"BEB on G₀W₀'s levels against BEB on Hartree–Fock's levels": {"on_each_member's_sign": {"agree": 4, "disagree": 0}, "on_each_pair's_order": {"agree": 6, "disagree": 0}, "mean_difference": 2.6, "mean_absolute_difference_as_percent_of_the_mean_size": 16.4, "mean_absolute_difference_in_changes_between_members_as_percent_of_their_mean_size": 21.0}}}, {"quantity": "the mean static electronic polarisability, in Å³", "methods_and_checks": ["ωB97M-V without its VV10 term, in PySCF, with all electrons in x2c-TZVPPall and diffuse functions. The polarisability is the electronic part alone, from the dipole in small static fields. The check that follows covers only the members that are marked as within it. On 16 measured polarisabilities (of hydrides, halides, three metallocenes and OsO4), ωB97M-V is off by a mean of 0.31 Å³ (3.6%), which passes the limit of 6% that was set beforehand, as do its trends."], "members": [{"member": "MoCl2", "ωB97M-V": 10.7}, {"member": "MoCl2Br", "ωB97M-V": 13.6}, {"member": "MoCl2Br2", "ωB97M-V": 17.7}, {"member": "MoCl2Br3", "ωB97M-V": 21.6}]}]}